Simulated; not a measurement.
{"material": "AlN with Sc on 8.33% of the cation sites, as a (0001) film at +3% biaxial strain", "wanted": "its permittivity, stiffness and piezoelectric constants", "series": ["AlN with 4 Sc on cation sites, in a cell of 48 formula units, as a film: the strain changes", "AlN with 4 X on cation sites, in a cell of 48 formula units, as a film at +3% strain: the element X changes", "AlN with n Sc on cation sites, in a cell of 48 formula units, as a film at +3% strain: the number n changes"], "method": "Plane-wave PAW DFT in our DFT code, at 0 K, in a neutral periodic cell of 48 formula units, Al44Sc4N48, with a smooth cutoff centred at 570 eV (510 in HSE06). Structures were searched with the learned potential PET-MAD, and relaxed on the forces of r²SCAN+rVV10. The cations are in one fixed quasi-random arrangement. The film is a bulk cell with no surfaces, whose plane is held at this strain from the same composition's stress-free wurtzite phase (positive is tensile). Its height is free. Values in r²SCAN, PBEsol and LDA are each relaxed again in that functional, on its own lattice. Gaps are between the last filled and the first empty level on four k-points that include Γ, after a search for lower electronic states, and HSE06's are on the r²SCAN+rVV10 structures. Optical permittivities and Born charges are by perturbation theory, on k-points that our DFT code refines. The ions' harmonic response, the stiffness and the Berry phases are by finite differences on the k-point (¼, ¼, ¼).", "definitions": "Permittivities are relative and at fixed strain, stiffnesses are at fixed field, and piezoelectric constants are the proper ones. All are those of one domain, with no part from moving walls, hopping defects or a change of phase. Axis 3 is c, from a cation to the anion that it bonds along c, and the tensors are averaged about it. d33f = e33/C33 and e31f = e31 − e33·C13/C33 are a clamped film's, kt² = e33²/(e33² + ε₀·ε33·C33), and the sound speed is the longitudinal one at open circuit. Stiffnesses are the slopes of the stress in the strained state, and C13 is that of σ3. The effective polar frequency is that at which one vibration with all the Born charges' strength would give the ions' part of the permittivity. The shifts are means along axis 3, for a field or a strain along it, and linearity is tested only there. Coordinations are Hoppe's effective ones.", "known_errors": ["Mean errors of r²SCAN+rVV10 against measurements at room temperature, with marks that were set beforehand: undoped wurtzites' stiffness, 5% on 15 values (mark 10%); undoped wurtzites' piezoelectric constants, 17% on 6 values (mark 20%); undoped wurtzites' static permittivity, 8% on 5 values (mark 15%); AlScN's stiffness, 5% on 14 values (mark 10%) and 8% on 6 changes with doping (mark 50%); AlScN's piezoelectric constants e, 10% on 11 values (mark 20%) and 22% on 2 changes with doping (mark 50%); AlScN's piezoelectric constants d, 13% on 7 values (mark 30%); d33 in wurtzite alloys other than AlScN, 57% on 4 values (mark 30%), which misses; their gain in d33, 37% on 6 changes with doping (mark 50%); AlN alloys' coupling, 36% on 7 values (mark 30%) and 65% on 2 changes with doping (mark 50%), which misses; AlN alloys' sound speed, 6% on 5 values (mark 7%) and 20% on 3 changes with doping (mark 50%); AlN alloys' static permittivity, 19% on 8 values (mark 20%); wurtzites' optical permittivity, 12% on 11 values (mark 10%) and 37% on 5 changes with doping (mark 50%), which misses.", "For AlN and its alloys alone, the sizes were off by these amounts: static permittivity −35 to +15% (9 values); constants e −13 to +24% (14 values); constants d −22 to +28% (9 values); coupling −4 to +94% (7 values); stiffness −16 to +14% (19 values); optical permittivity −6 to −3% (3 values).", "Most alloys' measured values are films' or resonators', and laboratories differ by up to about half, so that error may not all be the method's. Strained films, GaN's piezoelectric constants and hosts other than AlN, GaN and ZnO weren't checked against measurements.", "Against denser k-meshes, in three alloys, the semilocal permittivities, stiffnesses and e33 moved by 0.2% at most, and the shears' e by under 2%.", "In 8 polar cells VASP, along our DFT code's patterns of shifts, differed on average by 12.6% in the ions' part of ε33, 1.2% in e33 and 0.3% in C33.", "In 12 nitride alloys, the standard deviation between two or three quasi-random arrangements was 0 to 8% in e33, 1 to 12% in d33f and 0 to 5% in ε33."], "phases": {"wurtzite": {"static_permittivity_33": {"r²SCAN+rVV10": 11.01, "r²SCAN": 10.99, "PBEsol": 11.94, "LDA": 11.67}, "static_permittivity_11": {"r²SCAN+rVV10": 8.73, "r²SCAN": 8.78, "PBEsol": 9.25, "LDA": 9.02}, "optical_permittivity_33": {"r²SCAN+rVV10": 4.66, "r²SCAN": 4.64, "PBEsol": 5.1, "LDA": 4.99}, "optical_permittivity_11": {"r²SCAN+rVV10": 4.48, "r²SCAN": 4.46, "PBEsol": 4.86, "LDA": 4.76}, "e33_C_per_m2": {"r²SCAN+rVV10": 2.49, "r²SCAN": 2.42, "PBEsol": 2.66, "LDA": 2.75}, "e31_C_per_m2": {"r²SCAN+rVV10": -0.5, "r²SCAN": -0.46, "PBEsol": -0.55, "LDA": -0.58}, "e15_C_per_m2": {"r²SCAN+rVV10": -0.1, "r²SCAN": -0.09, "PBEsol": -0.13, "LDA": -0.15}, "d33f_pm_per_V": {"r²SCAN+rVV10": 10.17, "r²SCAN": 9.79, "PBEsol": 12.29, "LDA": 12.3}, "e31f_C_per_m2": {"r²SCAN+rVV10": -1.65, "r²SCAN": -1.55, "PBEsol": -1.94, "LDA": -2.06}, "thickness_coupling_kt2_percent": {"r²SCAN+rVV10": 20.6, "r²SCAN": 19.6, "PBEsol": 23.6, "LDA": 24.7}, "C33_GPa": {"r²SCAN+rVV10": 245, "r²SCAN": 247, "PBEsol": 216, "LDA": 224}, "C11_GPa": {"r²SCAN+rVV10": 331, "r²SCAN": 329, "PBEsol": 310, "LDA": 325}, "C12_GPa": {"r²SCAN+rVV10": 108, "r²SCAN": 104, "PBEsol": 107, "LDA": 114}, "C13_GPa": {"r²SCAN+rVV10": 113, "r²SCAN": 111, "PBEsol": 113, "LDA": 120}, "C44_GPa": {"r²SCAN+rVV10": 129, "r²SCAN": 129, "PBEsol": 119, "LDA": 124}, "sound_speed_along_c_km_per_s": {"r²SCAN+rVV10": 9.83, "r²SCAN": 9.83, "PBEsol": 9.44, "LDA": 9.55}, "gap_eV": {"r²SCAN+rVV10": 4.12, "r²SCAN": 4.14, "PBEsol": 3.41, "LDA": 3.62, "HSE06": 4.85}, "lattice_constants_A": {"r²SCAN+rVV10": [3.236, 4.87], "r²SCAN": [3.24, 4.881], "PBEsol": [3.245, 4.863], "LDA": [3.219, 4.821]}, "what_explains_them_in_r²SCAN+rVV10": {"c_over_a": 1.505, "mean_u": 0.3949, "least_and_most_buckling_of_a_column_A": [0.4, 0.54], "volume_per_cation_site_A3": 22.08, "density_g_per_cm3": 3.195, "by_element": {"Al": {"coordination": 4.0, "bond_A": 1.92, "bader_charge_e": 2.49, "born_charge_11_33_e": [2.57, 2.76], "shift_against_N_pm_per_MV_per_cm": 0.26, "shift_against_N_pm_per_percent_of_strain": 1.24}, "Sc": {"coordination": 4.1, "bond_A": 2.092, "bader_charge_e": 1.91, "born_charge_11_33_e": [2.9, 3.28], "shift_against_N_pm_per_MV_per_cm": 0.44, "shift_against_N_pm_per_percent_of_strain": 2.53}, "N": {"coordination": 3.9, "bond_A": 1.929, "bader_charge_e": -2.45, "born_charge_11_33_e": [-2.59, -2.81]}}, "mean_stress_in_the_plane_GPa": 11.6, "effective_polar_frequency_11_33_per_cm": [614, 544], "ions'_part_of_the_permittivity_33": {"linear": 6.35, "between fields of ±1 MV/cm": 6.34}, "with_the_ions_clamped": {"e33_C_per_m2": -0.28, "C33_GPa": 389}, "ions'_part_of_e33_C_per_m2": {"linear": 2.78, "between strains of ±0.5%": 2.78}}}}, "changes": {"from": "AlN with Sc on 8.33% of the cation sites, as a (0001) film at 0% biaxial strain", "the wurtzite phase's static permittivity along c": {"r²SCAN+rVV10": 1.03, "r²SCAN": 0.98, "PBEsol": 1.27, "LDA": 1.26, "methods_agree_on_the_sign": "yes"}, "the wurtzite phase's e33, in C/m²": {"r²SCAN+rVV10": 0.74, "r²SCAN": 0.73, "PBEsol": 0.83, "LDA": 0.85, "methods_agree_on_the_sign": "yes"}, "the wurtzite phase's d33 with its plane clamped, in pm/V": {"r²SCAN+rVV10": 4.87, "r²SCAN": 4.67, "PBEsol": 6.25, "LDA": 6.25, "methods_agree_on_the_sign": "yes"}, "the wurtzite phase's thickness coupling kt², in %": {"r²SCAN+rVV10": 11.1, "r²SCAN": 10.7, "PBEsol": 13.2, "LDA": 13.6, "methods_agree_on_the_sign": "yes"}, "the wurtzite phase's C33, in GPa": {"r²SCAN+rVV10": -85, "r²SCAN": -84, "PBEsol": -87, "LDA": -91, "methods_agree_on_the_sign": "yes"}}, "r²SCAN+rVV10_structure_of_the_wurtzite_phase": {"cell_A": [[9.708, 0.0, 0.0], [0.0, 11.21, 0.0], [0.0, 0.0, 9.741]], "fractional_positions": {"Al": "0.9995 0.0017 0.0003; 0.1656 0.2500 0.9994; 0.0006 0.1663 0.2514; 0.1593 0.4146 0.2483; 0.9957 0.9996 0.5021; 0.1621 0.2514 0.5019; 0.9997 0.1670 0.7505; 0.1638 0.4182 0.7528; 0.9990 0.5006 0.0003; 0.1651 0.7496 0.0002; 0.0023 0.6670 0.2517; 0.1601 0.9154 0.2480; 0.9953 0.4985 0.5020; 0.1613 0.7527 0.5022; 0.0001 0.6663 0.7502; 0.1648 0.9171 0.7538; 0.3326 0.0003 0.0041; 0.5003 0.2481 0.0021; 0.3310 0.1713 0.2489; 0.5053 0.4101 0.2526; 0.5044 0.2452 0.4997; 0.3320 0.1626 0.7527; 0.3328 0.5004 0.0065; 0.4960 0.7525 0.9970; 0.3301 0.6754 0.2497; 0.5027 0.9182 0.2489; 0.5045 0.7521 0.5040; 0.3293 0.6692 0.7513; 0.5002 0.9176 0.7524; 0.6680 0.0001 0.0002; 0.8342 0.2489 0.0010; 0.6688 0.1645 0.2502; 0.8352 0.4120 0.2510; 0.6720 0.9982 0.5016; 0.8334 0.2489 0.5007; 0.6684 0.1622 0.7514; 0.8373 0.4161 0.7519; 0.6679 0.4950 0.0000; 0.8390 0.7530 0.9994; 0.8370 0.9195 0.2510; 0.6755 0.5007 0.5022; 0.8341 0.7505 0.5025; 0.6708 0.6692 0.7542; 0.8350 0.9172 0.7515", "Sc": "0.3320 0.9994 0.4874; 0.4994 0.4157 0.7396; 0.3290 0.5029 0.4814; 0.6673 0.6670 0.2375", "N": "0.9997 0.0032 0.1947; 0.1644 0.2503 0.1939; 0.9990 0.1646 0.4477; 0.1482 0.4106 0.4414; 0.0000 0.0010 0.6981; 0.1668 0.2506 0.6988; 0.0000 0.1670 0.9455; 0.1667 0.4174 0.9501; 0.9972 0.5011 0.1950; 0.1642 0.7499 0.1944; 0.9988 0.6643 0.4483; 0.1489 0.9118 0.4417; 0.9998 0.4997 0.6979; 0.1640 0.7527 0.6982; 0.0006 0.6660 0.9449; 0.1660 0.9169 0.9503; 0.3313 0.0017 0.2053; 0.5008 0.2462 0.1974; 0.3314 0.1821 0.4426; 0.5164 0.4104 0.4527; 0.3311 0.9973 0.7030; 0.5003 0.2333 0.6941; 0.3326 0.1661 0.9494; 0.4977 0.4157 0.9551; 0.3336 0.5007 0.2099; 0.4870 0.7583 0.1897; 0.3328 0.6863 0.4440; 0.5165 0.9121 0.4433; 0.3191 0.5076 0.6957; 0.5007 0.7500 0.7017; 0.3315 0.6661 0.9478; 0.4998 0.9190 0.9479; 0.6690 0.9996 0.1949; 0.8353 0.2472 0.1967; 0.6698 0.1631 0.4457; 0.8343 0.4143 0.4464; 0.6689 0.9973 0.6978; 0.8328 0.2495 0.6967; 0.6675 0.1664 0.9472; 0.8350 0.4147 0.9466; 0.6688 0.4849 0.1939; 0.8485 0.7581 0.1933; 0.6684 0.6660 0.4529; 0.8342 0.9159 0.4470; 0.6818 0.5071 0.6978; 0.8354 0.7522 0.6991; 0.6679 0.6669 0.9554; 0.8343 0.9181 0.9459"}}, "run_times": ["one phase's search with PET-MAD, and its r²SCAN+rVV10 relaxations in our DFT code (96 atoms): 147 s on 4 vCPUs (AMD EPYC).", "one phase's search with PET-MAD, and its r²SCAN+rVV10 relaxations in our DFT code (96 atoms): 113 s on 8 vCPUs (AMD EPYC).", "one phase's r²SCAN+rVV10 relaxations in our DFT code as a clamped film, with starts and steps from PET-MAD (96 atoms): 155 s on 4 vCPUs (AMD EPYC).", "r²SCAN+rVV10 relaxations and responses to fields and strains, for 1 phase, in our DFT code (96 atoms): 865 s on 8 vCPUs (AMD EPYC).", "the phases relaxed again in r²SCAN, in our DFT code, with steps from PET-MAD (96 atoms): 74 s on 4 vCPUs (AMD EPYC).", "r²SCAN relaxations and responses to fields and strains, for 1 phase, in our DFT code (96 atoms): 505 s on 8 vCPUs (AMD EPYC).", "the phases relaxed again in PBEsol, in our DFT code, with steps from PET-MAD (96 atoms): 50 s on 4 vCPUs (AMD EPYC).", "PBEsol relaxations and responses to fields and strains, for 1 phase, in our DFT code (96 atoms): 346 s on 8 vCPUs (AMD EPYC).", "the phases relaxed again in LDA, in our DFT code, with steps from PET-MAD (96 atoms): 52 s on 4 vCPUs (AMD EPYC).", "LDA relaxations and responses to fields and strains, for 1 phase, in our DFT code (96 atoms): 306 s on 8 vCPUs (AMD EPYC).", "HSE06 single points in our DFT code, with a search for lower electronic states (96 atoms): 9 s on one H200."]}